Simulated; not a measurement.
{"formula": "Ca4Hf4O11", "space_group": "Pm", "property": "surface energy and band edges", "of": {"face": "(1 0 0)", "terminations": ["2 O, with O at 0.58 Å and CaHf2 at 1.10 Å beneath it as cut", "2 O, with Ca2Hf2 at 1.09 Å beneath it as cut"]}, "method": {"name": "r²SCAN on a slab", "program": "dft"}, "notes": ["The cut breaks 11.0 Ca–O (2.33 to 2.69 Å) and 8.8 Hf–O (2.08 to 2.09 Å) bonds per nm², for the two new faces together.", "The slab's two sides differ, so its energy and stress are their means, and any pair of numbers is in the order of the terminations.", "The slab is bare and stoichiometric. A learned potential (PET-OMat) chose its cut.", "The values leave out spin–orbit coupling."], "caution": "Some of these results are doubtful; see the notes after them.", "structure": {"cell": {"a": 5.575, "b": 7.962, "c": 5.728, "beta": 89.97}, "sites": [["Ca", "1a", 0, 0, 0], ["Ca", "1a", 0.4799, 0, 0.4953], ["Ca", "1b", 0.4967, 0.5, 0.5778], ["Ca", "1b", 0.9656, 0.5, 0.0968], ["Hf", "2c", 0.4896, 0.2503, 0.0442], ["Hf", "2c", 0.989, 0.2503, 0.547], ["O", "1a", 0.5932, 0, 0.0866], ["O", "1a", 0.8892, 0, 0.5868], ["O", "1b", 0.0859, 0.5, 0.5077], ["O", "2c", 0.1902, 0.1968, 0.2475], ["O", "2c", 0.293, 0.1988, 0.7482], ["O", "2c", 0.69, 0.2998, 0.344], ["O", "2c", 0.789, 0.3025, 0.8454]], "relaxed_in": "r²SCAN", "starting_structure": "a calculated one from the Open Quantum Materials Database", "slab": {"atoms": 57, "thickness_A": 16.7, "surface_cell": {"a": 5.73, "b": 7.96, "gamma": 90.0}}}, "values": {"mean_surface_energy_J_per_m2": null, "ionisation_energy_eV": null, "electron_affinity_eV": null}, "ground_state": {"method": "r²SCAN", "program": "dft", "energy_above_hull_meV_per_atom": 68, "magnetic_order": "none"}, "notes_on_the_results": {"notes": ["Those differ slightly, which adds to the error of any difference between the runs, and can by itself fail a check.", "As cut, the slab has an electric field inside, from a polar cut or from charge that passes between its sides, and it wasn't relaxed. Another termination of this face needn't have one. Such a field tilts a slab's levels, and makes its energy depend on its thickness. So its figures are unreliable, and none is given as a value.", "The remaining notes are on the crystal's structure and ground state.", "At its size, the gap in r²SCAN is typically 20 to 40% too narrow, by our tests, and can be under half the real one."], "on_the_method": {"known_error": "None applies, since it gives no value."}}, "run_times": {"this_property": ["The learned potential PET-OMat, first guess at the structure, which DFT may not use (19 atoms): 12 s on 4 vCPUs (AMD EPYC).", "The learned potential PET-OMat, screening and relaxations of candidate slabs, 5 runs (at most 128 atoms): from 2.7 min (1 face) to 13 min (13 faces) on 16 vCPUs (AMD EPYC), summing to 28 min.", "r²SCAN single point, 26 runs: from 15 s (19 atoms, 140 k-points) to 6.2 min (114 atoms, 35 k-points, cell with vacuum) on 16 vCPUs (AMD EPYC), summing to 56 min.", "r²SCAN single point, 7 runs: from 32 s (19 atoms, 150 k-points) to 5.5 min (76 atoms, 16 k-points, cell with vacuum) on 4 vCPUs, summing to 20 min.", "r²SCAN relaxation in a fixed cell (38 atoms, 16 k-points, cell with vacuum, 7 steps): 4.7 min on 4 vCPUs (Intel Xeon Platinum 8124M).", "r²SCAN relaxation in a fixed cell, 3 runs (cell with vacuum): from 73 s (76 atoms, 9 k-points, 10 steps) to 3.0 min (114 atoms, 9 k-points, 8 steps) on 16 vCPUs, summing to 5.5 min.", "r²SCAN single point with band energies, 2 runs (cell with vacuum): 2.6 min (57 atoms, 30 k-points, bands at 38 k-points) and 6.0 min (114 atoms, 16 k-points, bands at 20 k-points) on 16 vCPUs (AMD EPYC).", "r²SCAN single point with band energies, 2 runs (19 atoms, bands at 1 k-point): 23 s (64 k-points) and 27 s (84 k-points) on 4 vCPUs (AMD EPYC).", "HSE06 single point (19 atoms, 64 k-points): 50 s on 16 vCPUs (AMD EPYC).", "HSE06 single point, 2 runs (9 k-points, cell with vacuum): 82 s (38 atoms) and 9.1 min (76 atoms) on 16 vCPUs (AMD EPYC).", "r²SCAN single point, 2 runs (95 atoms, cell with vacuum): 7.6 min (16 k-points) and 18 min (49 k-points) on 16 vCPUs (AMD EPYC).", "Together these used 38 vCPU-hours.", "These runs were for 10 cuts of its faces together."]}}